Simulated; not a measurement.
{"series": "Wet etching by water, with 3 further water molecules: MF–H with two M′H₃ groups", "what_changes": "the elements M and M′", "about": "These values are gathered from the members' own records, and the series may have further members that aren't given here. A pair of members is compared in the methods that have both. The methods disagree on it if two put it in opposite orders, each by more than any stated margin, and it's otherwise too close to tell if one is within that margin. Signs are counted likewise. A percentage is null where the mean size is within the margin. Agreement between methods doesn't show that they're right.", "quantities": [{"quantity": "the free-energy barrier at 25 °C, in kJ/mol, as the largest rise from the separate reactants, their complex or an intermediate", "methods_and_checks": ["Each cluster is a free molecule, whose name gives the bond that breaks after a dash, or as atoms 1 and 2 of its SMILES, and one step's rate isn't a film's etch rate. The functionals' values are def2-TZVPD single points by PySCF 2.15.1, in SMD water unless another continuum is named, on B3LYP-D4's structures, which a learned potential proposed, and with B3LYP-D4's vibrations. Any CCSD(T) is Psi4 1.11's DLPNO, with MP2's correction to the basis limit and ωB97M-V's solvation. The separate reactants are the cluster alone, and the etchant with its waters, each at 1 mol/L but for water, which is pure. Every method's barrier is along the path whose top is the lowest found by ωB97M-V, though it may start from a minimum beside that path, and every method's highest free energy is on that same path, which needn't be the lowest by the other methods. These calculations missed their check against measurements. ωB97M-V's barriers are 13 kJ/mol (17%) off on average for molecules in water, and order 49 of 53 clearly different pairs rightly, but its differences are about as far off as the measured ones are large. Against films' etch rates it's 27 kJ/mol (30%) off for Si, Ge and their compounds, and 44 (54%) too low for metals' oxides. It orders only 24 of 35 clear pairs of films rightly, and wrongly makes nitride faster than silica in dilute HF, and Ge slower than Si in H₂O₂."], "members": [{"member": "Si(SiH₃)₂F–H", "note": "Associative.", "ωB97M-V": 75.8, "PBE0-D3(BJ)": 64.2, "r²SCAN-D4": 57.0, "LC-ωPBE-D3(BJ)": 73.9, "CCSD(T)": 89.3, "ωB97M-V in C-PCM": 82.2}, {"member": "Si(GeH₃)₂F–H", "note": "Associative.", "ωB97M-V": 79.6, "PBE0-D3(BJ)": 68.0, "r²SCAN-D4": 59.2, "LC-ωPBE-D3(BJ)": 77.7, "ωB97M-V in C-PCM": 84.2}, {"member": "Ge(SiH₃)₂F–H", "note": "Associative.", "ωB97M-V": 135.5, "PBE0-D3(BJ)": 121.9, "r²SCAN-D4": 108.9, "LC-ωPBE-D3(BJ)": 134.5, "ωB97M-V in C-PCM": 144.7}, {"member": "Ge(GeH₃)₂F–H", "note": "Associative.", "ωB97M-V": 140.7, "PBE0-D3(BJ)": 126.6, "r²SCAN-D4": 112.7, "LC-ωPBE-D3(BJ)": 138.7, "ωB97M-V in C-PCM": 148.2}], "agreement": {"margin": 4.0, "all methods": {"on_each_member's_sign": {"agree": 4, "disagree": 0}, "on_each_pair's_order": {"agree": 4, "disagree": 0, "too_close_to_tell": 2}}, "PBE0-D3(BJ) against ωB97M-V": {"on_each_member's_sign": {"agree": 4, "disagree": 0}, "on_each_pair's_order": {"agree": 5, "disagree": 0, "too_close_to_tell": 1}, "mean_difference": -12.7, "mean_absolute_difference_as_percent_of_the_mean_size": 11.8, "mean_absolute_difference_in_changes_between_members_as_percent_of_their_mean_size": 3.8}, "r²SCAN-D4 against ωB97M-V": {"on_each_member's_sign": {"agree": 4, "disagree": 0}, "on_each_pair's_order": {"agree": 4, "disagree": 0, "too_close_to_tell": 2}, "mean_difference": -23.4, "mean_absolute_difference_as_percent_of_the_mean_size": 21.7, "mean_absolute_difference_in_changes_between_members_as_percent_of_their_mean_size": 13.5}, "LC-ωPBE-D3(BJ) against ωB97M-V": {"on_each_member's_sign": {"agree": 4, "disagree": 0}, "on_each_pair's_order": {"agree": 5, "disagree": 0, "too_close_to_tell": 1}, "mean_difference": -1.7, "mean_absolute_difference_as_percent_of_the_mean_size": 1.6, "mean_absolute_difference_in_changes_between_members_as_percent_of_their_mean_size": 1.2}, "ωB97M-V in C-PCM against ωB97M-V": {"on_each_member's_sign": {"agree": 4, "disagree": 0}, "on_each_pair's_order": {"agree": 4, "disagree": 0, "too_close_to_tell": 2}, "mean_difference": 6.93, "mean_absolute_difference_as_percent_of_the_mean_size": 6.4, "mean_absolute_difference_in_changes_between_members_as_percent_of_their_mean_size": 5.9}}}, {"quantity": "the path's highest free energy above the separate reactants at 25 °C, in kJ/mol", "methods_and_checks": ["Each cluster is a free molecule, whose name gives the bond that breaks after a dash, or as atoms 1 and 2 of its SMILES, and one step's rate isn't a film's etch rate. The functionals' values are def2-TZVPD single points by PySCF 2.15.1, in SMD water unless another continuum is named, on B3LYP-D4's structures, which a learned potential proposed, and with B3LYP-D4's vibrations. Any CCSD(T) is Psi4 1.11's DLPNO, with MP2's correction to the basis limit and ωB97M-V's solvation. The separate reactants are the cluster alone, and the etchant with its waters, each at 1 mol/L but for water, which is pure. Every method's barrier is along the path whose top is the lowest found by ωB97M-V, though it may start from a minimum beside that path, and every method's highest free energy is on that same path, which needn't be the lowest by the other methods. These calculations missed their check against measurements. ωB97M-V's barriers are 13 kJ/mol (17%) off on average for molecules in water, and order 49 of 53 clearly different pairs rightly, but its differences are about as far off as the measured ones are large. Against films' etch rates it's 27 kJ/mol (30%) off for Si, Ge and their compounds, and 44 (54%) too low for metals' oxides. It orders only 24 of 35 clear pairs of films rightly, and wrongly makes nitride faster than silica in dilute HF, and Ge slower than Si in H₂O₂."], "members": [{"member": "Si(SiH₃)₂F–H", "ωB97M-V": 75.8, "PBE0-D3(BJ)": 64.2, "r²SCAN-D4": 57.0, "LC-ωPBE-D3(BJ)": 73.9, "CCSD(T)": 89.3, "ωB97M-V in C-PCM": 82.2}, {"member": "Si(GeH₃)₂F–H", "ωB97M-V": 79.6, "PBE0-D3(BJ)": 68.0, "r²SCAN-D4": 59.2, "LC-ωPBE-D3(BJ)": 77.7, "ωB97M-V in C-PCM": 84.2}, {"member": "Ge(SiH₃)₂F–H", "ωB97M-V": 135.5, "PBE0-D3(BJ)": 121.9, "r²SCAN-D4": 108.9, "LC-ωPBE-D3(BJ)": 134.5, "ωB97M-V in C-PCM": 144.7}, {"member": "Ge(GeH₃)₂F–H", "ωB97M-V": 140.7, "PBE0-D3(BJ)": 126.6, "r²SCAN-D4": 112.7, "LC-ωPBE-D3(BJ)": 138.7, "ωB97M-V in C-PCM": 148.2}], "agreement": {"margin": 4.0, "all methods": {"on_each_member's_sign": {"agree": 4, "disagree": 0}, "on_each_pair's_order": {"agree": 4, "disagree": 0, "too_close_to_tell": 2}}, "PBE0-D3(BJ) against ωB97M-V": {"on_each_member's_sign": {"agree": 4, "disagree": 0}, "on_each_pair's_order": {"agree": 5, "disagree": 0, "too_close_to_tell": 1}, "mean_difference": -12.7, "mean_absolute_difference_as_percent_of_the_mean_size": 11.8, "mean_absolute_difference_in_changes_between_members_as_percent_of_their_mean_size": 3.8}, "r²SCAN-D4 against ωB97M-V": {"on_each_member's_sign": {"agree": 4, "disagree": 0}, "on_each_pair's_order": {"agree": 4, "disagree": 0, "too_close_to_tell": 2}, "mean_difference": -23.4, "mean_absolute_difference_as_percent_of_the_mean_size": 21.7, "mean_absolute_difference_in_changes_between_members_as_percent_of_their_mean_size": 13.5}, "LC-ωPBE-D3(BJ) against ωB97M-V": {"on_each_member's_sign": {"agree": 4, "disagree": 0}, "on_each_pair's_order": {"agree": 5, "disagree": 0, "too_close_to_tell": 1}, "mean_difference": -1.7, "mean_absolute_difference_as_percent_of_the_mean_size": 1.6, "mean_absolute_difference_in_changes_between_members_as_percent_of_their_mean_size": 1.2}, "ωB97M-V in C-PCM against ωB97M-V": {"on_each_member's_sign": {"agree": 4, "disagree": 0}, "on_each_pair's_order": {"agree": 4, "disagree": 0, "too_close_to_tell": 2}, "mean_difference": 6.93, "mean_absolute_difference_as_percent_of_the_mean_size": 6.4, "mean_absolute_difference_in_changes_between_members_as_percent_of_their_mean_size": 5.9}}}, {"quantity": "the free energy of the whole reaction with the neutral reagent, between separate molecules with no explicit water at 25 °C, in kJ/mol", "methods_and_checks": ["Each cluster is a free molecule, whose name gives the bond that breaks after a dash, or as atoms 1 and 2 of its SMILES, and one step's rate isn't a film's etch rate. The functionals' values are def2-TZVPD single points by PySCF 2.15.1, in SMD water unless another continuum is named, on B3LYP-D4's structures, which a learned potential proposed, and with B3LYP-D4's vibrations. Any CCSD(T) is Psi4 1.11's DLPNO, with MP2's correction to the basis limit and ωB97M-V's solvation. The separate reactants are the cluster alone, and the etchant with its waters, each at 1 mol/L but for water, which is pure.", "Against eight measured equilibria, ωB97M-V's net reactions are 28 kJ/mol (109%) too favourable for the four in which HF replaces a borate's OH, and 6 (47%) off on average for the rest."], "members": [{"member": "Si(SiH₃)₂F–H", "ωB97M-V": -75.1, "PBE0-D3(BJ)": -67.2, "r²SCAN-D4": -79.7, "LC-ωPBE-D3(BJ)": -70.8, "CCSD(T)": -73.1, "ωB97M-V in C-PCM": -82.6}, {"member": "Si(GeH₃)₂F–H", "ωB97M-V": -77.1, "PBE0-D3(BJ)": -69.0, "r²SCAN-D4": -81.7, "LC-ωPBE-D3(BJ)": -72.7, "CCSD(T)": -74.9, "ωB97M-V in C-PCM": -84.8}, {"member": "Ge(SiH₃)₂F–H", "ωB97M-V": -14.7, "PBE0-D3(BJ)": -8.6, "r²SCAN-D4": -20.9, "LC-ωPBE-D3(BJ)": -10.0, "CCSD(T)": -11.8, "ωB97M-V in C-PCM": -20.2}, {"member": "Ge(GeH₃)₂F–H", "ωB97M-V": -18.4, "PBE0-D3(BJ)": -12.3, "r²SCAN-D4": -24.5, "LC-ωPBE-D3(BJ)": -13.7, "CCSD(T)": -15.3, "ωB97M-V in C-PCM": -21.1}], "agreement": {"margin": 4.0, "all methods": {"on_each_member's_sign": {"agree": 4, "disagree": 0}, "on_each_pair's_order": {"agree": 4, "disagree": 0, "too_close_to_tell": 2}}, "PBE0-D3(BJ) against ωB97M-V": {"on_each_member's_sign": {"agree": 4, "disagree": 0}, "on_each_pair's_order": {"agree": 4, "disagree": 0, "too_close_to_tell": 2}, "mean_difference": 7.05, "mean_absolute_difference_as_percent_of_the_mean_size": 15.2, "mean_absolute_difference_in_changes_between_members_as_percent_of_their_mean_size": 3.2}, "r²SCAN-D4 against ωB97M-V": {"on_each_member's_sign": {"agree": 4, "disagree": 0}, "on_each_pair's_order": {"agree": 4, "disagree": 0, "too_close_to_tell": 2}, "mean_difference": -5.38, "mean_absolute_difference_as_percent_of_the_mean_size": 11.6, "mean_absolute_difference_in_changes_between_members_as_percent_of_their_mean_size": 2.6}, "LC-ωPBE-D3(BJ) against ωB97M-V": {"on_each_member's_sign": {"agree": 4, "disagree": 0}, "on_each_pair's_order": {"agree": 4, "disagree": 0, "too_close_to_tell": 2}, "mean_difference": 4.52, "mean_absolute_difference_as_percent_of_the_mean_size": 9.8, "mean_absolute_difference_in_changes_between_members_as_percent_of_their_mean_size": 0.6}, "CCSD(T) against ωB97M-V": {"on_each_member's_sign": {"agree": 4, "disagree": 0}, "on_each_pair's_order": {"agree": 4, "disagree": 0, "too_close_to_tell": 2}, "mean_difference": 2.55, "mean_absolute_difference_as_percent_of_the_mean_size": 5.5, "mean_absolute_difference_in_changes_between_members_as_percent_of_their_mean_size": 1.6}, "ωB97M-V in C-PCM against ωB97M-V": {"on_each_member's_sign": {"agree": 4, "disagree": 0}, "on_each_pair's_order": {"agree": 4, "disagree": 0, "too_close_to_tell": 2}, "mean_difference": -5.85, "mean_absolute_difference_as_percent_of_the_mean_size": 12.6, "mean_absolute_difference_in_changes_between_members_as_percent_of_their_mean_size": 7.0}}}]}